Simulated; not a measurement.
{"formula": "PaNp5S6", "space_group": "C2/m", "property": "band gap", "method": {"name": "HSE06, without phonons or spin–orbit coupling", "program": "dft", "known_error": "In our tests HSE06 left no gap in two magnets that are measured to have one of about 1 eV or more."}, "notes": ["The calculation keeps the crystal's symmetry, so it could miss a gap that needs orbitals or charges to order, or atoms to pair.", "The remaining notes are on the crystal's structure and ground state.", "Few compounds of Pa have been made, so a missing competing phase is likelier than usual.", "A partly filled 5f shell has several states in r²SCAN, and a calculation can end in one that is up to 0.1 eV per atom above the lowest, with another gap and another ranking of the magnetic orders. In our tests, r²SCAN's volumes for metals with moments on uranium, plutonium or americium ran from 6% too small to 15% too large.", "The ground state's moments on protactinium and neptunium are the spins alone, without the orbital moments that spin–orbit coupling brings. The real moments on protactinium and neptunium, and their order, may be quite different, and in many such metals they vanish.", "DFT can miss strong correlation in the 5f bands of protactinium and neptunium, so the real states at the Fermi level may be quite different.", "r²SCAN can give a metal moments that are too large, or that the real one lacks, and can choose the wrong order."], "caution": "The crystal's structure or ground state is in some doubt; see the notes after the results.", "values": {"band_gap_eV": 0.0}, "structure": {"cell": {"a": 6.867, "b": 11.967, "c": 6.871, "beta": 109.7}, "sites": [["Pa", "2a", 0, 0, 0], ["Np", "2d", 0, 0.5, 0.5], ["Np", "4g", 0, 0.3341, 0], ["Np", "4h", 0, 0.1676, 0.5], ["S", "4i", 0.2474, 0, 0.7499], ["S", "8j", 0.2519, 0.3341, 0.7518]], "relaxed_in": "r²SCAN", "starting_structure": "a calculated one from the Alexandria database"}, "ground_state": {"method": "r²SCAN", "program": "dft", "energy_above_hull_meV_per_atom": 2, "band_gap_eV": 0.0, "band_gap_with_spin_orbit_eV": 0.0, "magnetic_order": "antiferromagnetic"}, "notes_on_the_results": {"notes": ["The remaining notes are on the crystal's structure and ground state.", "In its magnetic order, a distortion strains the crystal by up to 0.6% and shifts atoms by up to 0.03 Å, which is averaged out in the structure that is given."]}, "run_times": {"this_property": ["HSE06 single point with band energies, 2 runs (24 atoms, 18 k-points, bands at 15 k-points, spin-polarised): 37 min to 2.1 h each on 32 vCPUs (Intel Xeon).", "PBEsol+U single point, 3 runs (24 atoms, 8 k-points, spin-polarised): 85 s to 11 min each on 4 vCPUs (Intel Xeon), summing to 20 min.", "PBEsol+U search for the lowest filling of the orbitals (24 atoms, 8 k-points, spin-polarised, light settings): 5.8 min on 4 vCPUs (Intel Xeon).", "HSE06 single point with band energies, with its SCF unconverged, 4 runs (24 atoms, 18 k-points, bands at 15 k-points, spin-polarised): 7.2 to 16 min each on 32 vCPUs (Intel Xeon), summing to 48 min.", "Together these used 114 vCPU-hours."]}}